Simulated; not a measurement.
{"formula": "Th3Ge2", "space_group": "P4/mbm", "property": "shifts of the vibrations at Γ with pressure", "method": {"name": "harmonic modes at Γ, from force constants by perturbation theory in r²SCAN, in cells with 2% less and more volume, with the shape and atoms relaxed", "program": "The DFT code, with our own scripts for the modes and their slopes", "known_error": "In our only test on a metal, Sb, the slope was nearly twice the measured one, while in 14 insulators without moments, half of 62 measured slopes, all under 10 cm⁻¹ per GPa, were met within 0.4."}, "notes": ["A Grüneisen parameter is −d ln ν/d ln V, and a slope is that times the frequency over the bulk modulus, both at zero pressure and 0 K.", "In our tests, two codes' Grüneisen parameters differed by up to 0.15 for lines above 170 cm⁻¹, and mostly by up to 0.4 for those from 90 to 150, and none under 90 was compared. For a line near 90 cm⁻¹ that pressure softens fast, they were −5.9 and −4.4.", "In our tests on 20 non-magnetic metals in r²SCAN, 1.5 times the k-points along each axis changed the highest line's Grüneisen parameter by 3% or less in 18, and by 10 and 14% in the other two.", "The k-points can move a metal's low modes far: in our tests a denser mesh raised one by half in one metal, and made a large imaginary one real in another.", "The vibrations are calculated without spin–orbit coupling, which can shift them with such heavy atoms."], "caution": "Some of these results are doubtful; see the notes after them.", "values": {"highest_mode_slope_cm-1_per_GPa": 6.2, "highest_mode_gruneisen_parameter": 3.13, "least_gruneisen_parameter_of_modes_from_50_cm-1": -0.3, "modes": [{"frequency_cm-1": 64, "symmetry": "A1g", "allowed_in": "Raman", "gruneisen_parameter": 4.3, "slope_cm-1_per_GPa": 3.2, "kinetic_energy_and_motion": "Th 80%, Ge 20%"}, {"frequency_cm-1": 66, "symmetry": "A1u", "allowed_in": "neither Raman nor infrared", "gruneisen_parameter": 0.0, "slope_cm-1_per_GPa": 0.0, "kinetic_energy_and_motion": "Th 100%"}, {"frequency_cm-1": 76, "symmetry": "B1g", "allowed_in": "Raman", "gruneisen_parameter": 0.8, "slope_cm-1_per_GPa": 0.8, "kinetic_energy_and_motion": "Th 92%"}, {"frequency_cm-1": 80, "symmetry": "Eu", "allowed_in": "infrared", "gruneisen_parameter": 1.3, "slope_cm-1_per_GPa": 1.2, "kinetic_energy_and_motion": "Th 94%"}, {"frequency_cm-1": 80, "symmetry": "A2g", "allowed_in": "neither Raman nor infrared", "gruneisen_parameter": 1.1, "slope_cm-1_per_GPa": 1.1, "kinetic_energy_and_motion": "Th 91%"}, {"frequency_cm-1": 83, "symmetry": "Eg", "allowed_in": "Raman", "gruneisen_parameter": 2.0, "slope_cm-1_per_GPa": 1.9, "kinetic_energy_and_motion": "Th 89%"}, {"frequency_cm-1": 85, "symmetry": "A2u", "allowed_in": "infrared", "gruneisen_parameter": -0.3, "slope_cm-1_per_GPa": -0.3, "kinetic_energy_and_motion": "Th 92%"}, {"frequency_cm-1": 92, "symmetry": "Eu", "allowed_in": "infrared", "gruneisen_parameter": 1.4, "slope_cm-1_per_GPa": 1.5, "kinetic_energy_and_motion": "Th 94%"}, {"frequency_cm-1": 98, "symmetry": "B1u", "allowed_in": "neither Raman nor infrared", "gruneisen_parameter": 1.8, "slope_cm-1_per_GPa": 2.0, "kinetic_energy_and_motion": "Th 100%"}, {"frequency_cm-1": 105, "symmetry": "Eu", "allowed_in": "infrared", "gruneisen_parameter": 1.2, "slope_cm-1_per_GPa": 1.4, "kinetic_energy_and_motion": "Th 98%"}, {"frequency_cm-1": 105, "symmetry": "B2g", "allowed_in": "Raman", "gruneisen_parameter": 1.5, "slope_cm-1_per_GPa": 1.9, "kinetic_energy_and_motion": "Th 100%"}, {"frequency_cm-1": 144, "symmetry": "B1u", "allowed_in": "neither Raman nor infrared", "gruneisen_parameter": 1.6, "slope_cm-1_per_GPa": 2.7, "kinetic_energy_and_motion": "Ge 100%; shifts Ge₂ groups"}, {"frequency_cm-1": 152, "symmetry": "Eu", "allowed_in": "infrared", "gruneisen_parameter": 1.8, "slope_cm-1_per_GPa": 3.2, "kinetic_energy_and_motion": "Ge 84%, Th 16%; shifts Ge₂ groups"}, {"frequency_cm-1": 153, "symmetry": "Eg", "allowed_in": "Raman", "gruneisen_parameter": 1.5, "slope_cm-1_per_GPa": 2.6, "kinetic_energy_and_motion": "Ge 89%; turns Ge₂ groups"}, {"frequency_cm-1": 156, "symmetry": "Eu", "allowed_in": "infrared", "gruneisen_parameter": 1.7, "slope_cm-1_per_GPa": 3.0, "kinetic_energy_and_motion": "Ge 84%, Th 16%; shifts Ge₂ groups"}, {"frequency_cm-1": 157, "symmetry": "A2g", "allowed_in": "neither Raman nor infrared", "gruneisen_parameter": 1.5, "slope_cm-1_per_GPa": 2.7, "kinetic_energy_and_motion": "Ge 91%; turns Ge₂ groups"}, {"frequency_cm-1": 157, "symmetry": "A2u", "allowed_in": "infrared", "gruneisen_parameter": 1.8, "slope_cm-1_per_GPa": 3.3, "kinetic_energy_and_motion": "Ge 74%, Th 26%; shifts Ge₂ groups"}, {"frequency_cm-1": 157, "symmetry": "B1g", "allowed_in": "Raman", "gruneisen_parameter": 1.6, "slope_cm-1_per_GPa": 2.9, "kinetic_energy_and_motion": "Ge 92%; turns Ge₂ groups"}, {"frequency_cm-1": 170, "symmetry": "A1g", "allowed_in": "Raman", "gruneisen_parameter": 3.24, "slope_cm-1_per_GPa": 6.4, "kinetic_energy_and_motion": "Ge 80%, Th 20%; stretches Ge–Ge"}, {"frequency_cm-1": 171, "symmetry": "B2g", "allowed_in": "Raman", "gruneisen_parameter": 3.13, "slope_cm-1_per_GPa": 6.2, "kinetic_energy_and_motion": "Ge 100%; stretches Ge–Ge"}], "bulk_modulus_GPa": 86, "percent_change_of_axes_for_1_percent_of_volume": {"a": 0.33, "c": 0.34}}, "structure": {"cell": {"a": 8, "c": 4.16}, "sites": [["Th", "2a", 0, 0, 0], ["Th", "4h", 0.1769, 0.6769, 0.5], ["Ge", "4g", 0.3789, 0.8789, 0]], "relaxed_in": "r²SCAN", "starting_structure": "a measured one from the Crystallography Open Database"}, "ground_state": {"method": "r²SCAN", "program": "dft", "energy_above_hull_meV_per_atom": 0, "magnetic_order": "none"}, "notes_on_the_results": {"notes": ["If it's really a metal, free electrons largely hide the infrared lines.", "A separate calculation of its harmonic spectrum, by frozen waves, found no imaginary mode at its own wavevectors."]}, "run_times": {"this_property": ["r²SCAN relaxation in a fixed cell, 5 runs (10 atoms, 350 k-points): from 11 s (1 step) to 34 s (4 steps) on 16 vCPUs (Intel Xeon), summing to 1.8 min.", "r²SCAN DFPT Γ-point phonons with their ground state, 3 runs (10 atoms, 350 k-points): 12 to 17 min each on 16 vCPUs (Intel Xeon), summing to 43 min.", "Together these used 12 vCPU-hours."]}}